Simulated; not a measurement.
{"formula": "BiPdO3", "space_group": "P2_1/m", "property": "band gap under pressure", "method": {"name": "r²SCAN, from cells of slightly less and more volume with the shape and atoms relaxed, at 0 K", "program": "dft", "known_error": "In our tests of r²SCAN on nine mostly stiff crystals without moments, the gap's dE/d ln V was on average 1.0 eV from the measured one and its dE/dP 7 meV per GPa, though a soft crystal's error per GPa can be many times that."}, "notes": ["The slopes leave out spin–orbit coupling, which can change them."], "caution": "Some of these results are doubtful; see the notes after them.", "structure": {"cell": {"a": 5.793, "b": 7.367, "c": 6.284, "beta": 105.39}, "sites": [["Bi", "2e", 0.0036, 0.25, 0.5477], ["Bi", "2e", 0.539, 0.25, 0.0552], ["Pd", "2a", 0, 0, 0], ["Pd", "2d", 0.5, 0, 0.5], ["O", "2e", 0.1091, 0.25, 0.9529], ["O", "2e", 0.3515, 0.25, 0.4987], ["O", "4f", 0.1235, 0.5503, 0.7357], ["O", "4f", 0.3488, 0.5362, 0.1709]], "relaxed_in": "r²SCAN", "starting_structure": "a calculated one from the Alexandria database"}, "values": {"gap_slope_with_pressure_meV_per_GPa": null, "gap_slope_with_log_volume_eV": null, "least_direct_gap_slope_with_log_volume_eV": null, "hydrostatic_bulk_modulus_GPa": 130}, "ground_state": {"method": "r²SCAN", "program": "dft", "energy_above_hull_meV_per_atom": 49, "band_gap_eV": 0.64, "band_gap_with_spin_orbit_eV": 0.62, "magnetic_order": "none"}, "notes_on_the_results": {"notes": ["With 2% less and more volume (steps of 0.02 in ln V), and the shape and atoms relaxed, the pressure changes by +2.76 and −2.45 GPa, which is a bulk modulus of 130 GPa. Each 1% of volume changes a by 0.59%, b by 0.20% and c by 0.34%, and the angles too.", "The r²SCAN gap changes by −38 meV when squeezed and by +47 meV when stretched. Those make no single slope. The squeezed side alone gives a dE/d ln V of 1.91 eV and the stretched side 2.37, and neither counts as a result.", "The least direct gap changes by −45 meV when squeezed and by +58 meV when stretched. Those make no single slope. The squeezed side alone gives a dE/d ln V of 2.23 eV and the stretched side 2.92, and neither counts as a result.", "The remaining notes are on the crystal's structure and ground state.", "Only estimates put some other structures of this formula higher, so one may still be lower. They rest partly on stored DFT results in the DFT code's r²SCAN+rVV10, shifted by a fit to the scale of the DFT code's r²SCAN, and partly on a structure that a learned potential relaxed, and DFT didn't.", "In our tests on compounds of Rh, Ir, Pd, Pt or Au with oxygen or a halogen, so narrow a gap in r²SCAN was typically 45 to 65% narrower than HSE06's, which may itself be too wide."]}, "run_times": {"this_property": ["r²SCAN relaxation in a fixed cell, 7 runs (20 atoms, 150 k-points): from 14 s (3 steps) to 37 s (7 steps) on 16 vCPUs (AMD EPYC), summing to 3.1 min.", "r²SCAN single point with band energies, 3 runs (20 atoms, 90 k-points, bands at 65 k-points): 11 to 20 s each on 16 vCPUs, summing to 43 s.", "Together these used 62 vCPU-minutes."]}}